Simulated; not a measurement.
{"formula": "Mo2Ni8Pd", "space_group": "C2/m", "property": "plasma frequency and Fermi velocity", "method": {"name": "r²SCAN", "program": "The DFT code and BoltzTraP2 26.3.1", "known_error": "In our tests on 28 metals, its plasma frequencies missed the measured ones by 13% in the median and were mostly too high, most of all in the magnets Fe and FeSn, at 1.7 and 2.6 times the measured."}, "notes": ["BoltzTraP2 interpolated the bands from 3737 irreducible k-points. The sums over the Fermi surface are at 300 K, without spin–orbit coupling. The plasma frequency is Drude's, unscreened. All electrons are taken to have one mean free path λ, which isn't calculated. Correlations that make electrons heavier are left out.", "These are the figures of the magnetic order that is given, and can change much with that order.", "The remaining notes are on the crystal's structure and ground state.", "r²SCAN can give a metal moments that are too large, or that the real one lacks, and can choose the wrong order."], "values": {"plasma_frequency_eV": 2.78, "rms_fermi_velocity_1e5_m_per_s": 1.82, "resistivity_times_mean_free_path_1e-16_ohm_m2": 13.2, "lowest_plasma_frequency_eV": 2.45, "highest_plasma_frequency_eV": 2.93, "resistivity_times_mean_free_path_along_best_axis_1e-16_ohm_m2": 11.8, "resistivity_times_mean_free_path_along_worst_axis_1e-16_ohm_m2": 17.2, "spin_polarisation_of_current_percent": -1}, "structure": {"cell": {"a": 13.181, "b": 3.526, "c": 5.793, "beta": 105.22}, "sites": [["Mo", "4i", 0.2752, 0, 0.3542], ["Ni", "4i", 0.0876, 0, 0.4548], ["Ni", "4i", 0.1807, 0, 0.9096], ["Ni", "4i", 0.3609, 0, 0.8171], ["Ni", "4i", 0.4547, 0, 0.2815], ["Pd", "2a", 0, 0, 0]], "relaxed_in": "r²SCAN", "starting_structure": "a calculated one from the Alexandria database"}, "ground_state": {"method": "r²SCAN", "program": "dft", "energy_above_hull_meV_per_atom": 87, "magnetic_order": "ferromagnetic"}, "notes_on_the_results": {"notes": ["The plasma frequency is 2.45 eV at 11° from the normal to the bc plane and 2.93 across that direction, with a root mean square of 2.78.", "The resistivity times λ is 11.8 × 10⁻¹⁶ Ω m² at 3° from c, 11.9 along b and 17.2 at 3° from the normal to the bc plane, with a harmonic mean of 13.2.", "The mean plasma frequency is 1.96 eV for the majority spin and 1.97 eV for the minority spin, which add in squares. In these sums the two spins have 0.28 and 0.77 states per eV and atom, with root-mean-square velocities of 2.47 and 1.51 × 10⁵ m/s. With one relaxation time, the current's spin polarisation is 1%, in favour of the minority spin."]}, "run_times": {"this_property": ["r²SCAN single point with band energies, 20 runs (11 atoms, 756 k-points, spin-polarised): from 26 s (bands at 304 k-points) to 3.2 min (bands at 320 k-points) on 16 vCPUs, summing to 22 min.", "BoltzTraP2, band interpolation and Boltzmann transport, 3 runs (11 atoms, 19 bands): from 7 s (168 irreducible k-points) to 18 s (1,217 irreducible k-points) on 4 vCPUs (Intel Xeon), summing to 34 s.", "BoltzTraP2, band interpolation and Boltzmann transport (11 atoms, 19 bands, 3,737 irreducible k-points): 46 s on 32 vCPUs (AMD EPYC).", "Together these used 6.2 vCPU-hours."]}}